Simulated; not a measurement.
{"formula": "AgMn2InS4", "space_group": "I-42m", "property": "orbital make-up of the electronic states", "method": {"name": "r²SCAN, with Löwdin's projections of the states", "program": "our DFT code", "known_error": "In our tests on 61 crystals, our DFT code and VASP agreed within 0.05 eV on a centre and 1 point on a share nine times in ten, but another choice of orbitals often changes a share by 10 to 60% of itself, and typically moves a centre by 0.1 eV, or by 0.3 for an early metal's d and 0.7 for a metal's p."}, "notes": ["Our DFT code projects the states on free atoms' orbitals, made orthogonal by Löwdin's method, and our own script averages over energy, so counts and shares are approximate.", "A shell's centre is the mean energy of the middle 80% of its filled states, over all its element's atoms, and its marks are the means around their 10% and 90% points. Its count includes its share of the bonds, so a formally empty shell has one too.", "Energies are from the valence-band top, and states are counted down to −12 eV, or −17 for In 5s, In 5p and S 3p. A shell may have gaps between its marks, so its centre is a mean and needn't be a level. Weight in a distant band can pull a mark far out, and the centre too.", "The shares of the highest filled and the lowest empty state are means over any states that are degenerate with them. Those within 0.3 eV can differ, since a flatter band nearby can outweigh that state.", "These states are calculated without spin–orbit coupling, which would split In 5p.", "The remaining notes are on the crystal's structure and ground state.", "r²SCAN can choose the wrong magnetic order, or give one to a crystal that really has none."], "caution": "Some of these results are doubtful; see the notes after them.", "values": {"filled_shells": {"Ag 4d": {"electrons_per_atom": 9.8, "centre_eV": -2.74, "lower_mark_eV": -4.0, "upper_mark_eV": -0.9}, "Mn 3d": {"electrons_per_atom": 5.3, "centre_eV": -2.28, "lower_mark_eV": -3.9, "upper_mark_eV": -0.6}, "In 5s": {"electrons_per_atom": 0.9, "centre_eV": -6.8, "lower_mark_eV": -13.1, "upper_mark_eV": -3.7}, "In 5p": {"electrons_per_atom": 1.6, "centre_eV": null, "lower_mark_eV": null, "upper_mark_eV": -1.5}, "S 3p": {"electrons_per_atom": 4.9, "centre_eV": -2.82, "lower_mark_eV": -4.7, "upper_mark_eV": -0.5}}, "shares_within_0.3_eV_of_the_valence_band_top_percent": {"S 3p": 55, "Mn 3d": 27, "Ag 4d": 14, "In 5p": 1, "the rest": 4}, "shares_within_0.3_eV_of_the_conduction_band_bottom_percent": {"In 5s": 22, "S 3p": 13, "Mn 3d": 8, "In 5p": 1, "Ag 4d": 1, "the rest": 54}, "shares_of_the_highest_filled_state_percent": {"S 3p": 52, "Mn 3d": 35, "Ag 4d": 11, "the rest": 3}, "shares_of_the_lowest_empty_state_percent": {"In 5s": 22, "S 3p": 10, "Mn 3d": 3, "the rest": 64}}, "structure": {"cell": {"a": 5.713, "c": 11.222}, "sites": [["Ag", "2a", 0, 0, 0], ["Mn", "4d", 0, 0.5, 0.25], ["In", "2b", 0, 0, 0.5], ["S", "8i", 0.2442, 0.2442, 0.367]], "relaxed_in": "r²SCAN", "starting_structure": "a calculated one from the Alexandria database"}, "ground_state": {"method": "r²SCAN", "program": "our DFT code", "energy_above_hull_meV_per_atom": 3, "magnetic_order": "antiferromagnetic"}, "notes_on_the_results": {"notes": ["Part of In 5p lies far down, among the s bands, which pull its lower mark down to −12.5 eV, and can pull its centre too, which comes out at −5.99 eV, so neither is given as a value.", "The rest of the states lies in shells that aren't named, such as most elements' outer s, or in no orbital, as between the atoms. At the conduction-band bottom it is so large that the named shells are a poor description. Most metals' empty p shells aren't projected on, so their neighbours' counts and shares take in part of that weight.", "The remaining notes are on the crystal's structure and ground state.", "Without a U, the gap in r²SCAN of a compound with moments on an open d shell can be several times too narrow."]}, "run_times": {"this_property": ["Our DFT code, r²SCAN single point with density of states (8 atoms, 5×5×5 k-mesh, 11×11×11 k-mesh for the density of states, spin-polarised): 52 s on 16 vCPUs (AMD EPYC)."]}}